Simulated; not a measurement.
{"formula": "Ca2Pd6As", "space_group": "C2/m", "property": "relaxed structure and formation energy", "method": {"name": "r²SCAN", "program": "dft", "known_error": "On alloys and other crystals with few anions or none in our tests, it missed measured formation enthalpies by 0.05 eV per atom and volumes by 1.5% on average. Its competing phases and elements may have used any of our builds. Put on one zero, their energies agreed within 0.13 meV per atom in nine of ten, but about one magnetic run in fifty ended in another state."}, "notes": ["A learned potential took the relaxation's first steps, and DFT finished it. No distortion of lower symmetry was looked for, except any that an order of spins or orbitals brings, so the crystal may be unstable against one.", "The hull is built from a list of measured and predicted phases of these elements, in the same method. Most of those were relaxed by a learned potential and then loosely by DFT, which in a few left the potential's cell as it was.", "In our tests the cohesive energies of 22 transition metals missed by 0.4 eV per atom on average, and a compound carries its elements' errors in proportion.", "The states at the Fermi level are averaged over about 0.1 eV.", "A label such as Pd1 counts that element's sites, in the structure's order.", "The formation energy is relative to fcc Ca, fcc Pd (ferromagnetic in r²SCAN, unlike the real metal; the moments lower that metal by about 10 meV per Pd atom) and black As (not its usual form)."], "structure": {"cell": {"a": 9.865, "b": 5.661, "c": 6.014, "beta": 105.14}, "sites": [["Ca", "4i", 0.3605, 0, 0.1653], ["Pd", "4i", 0.1197, 0, 0.6947], ["Pd", "8j", 0.1379, 0.257, 0.3097], ["As", "2a", 0, 0, 0]], "relaxed_in": "r²SCAN", "before_relaxation": {"source": "a calculated one from the Alexandria database", "space_group": "C2/m", "cell": {"a": 9.975, "b": 5.736, "c": 6.039, "beta": 105.39}, "sites": [["Ca", "4i", 0.3599, 0, 0.1674], ["Pd", "4i", 0.1209, 0, 0.6966], ["Pd", "8j", 0.1367, 0.2577, 0.3094], ["As", "2a", 0, 0, 0]]}}, "values": {"formation_energy_eV_per_atom": -0.656, "energy_above_hull_meV_per_atom": 60, "cohesive_energy_eV_per_atom": 4.17, "band_gap_eV": 0.0, "states_at_fermi_level_per_eV_per_atom": 0.43, "unenhanced_sommerfeld_coefficient_mJ_per_K2_per_mol_of_atoms": 1.01, "density_g_per_cm3": 8.13, "volume_Å3_per_atom": 18.01, "magnetic_order": "none", "dimensions_of_bonding": 3, "is_polar": false, "nearest_neighbours_Å": {"Pd–As": 2.43, "Ca–Pd": 2.95}, "neighbours": {"Ca": "11 Pd at 2.95 to 3.44 Å", "Pd1": "1 As at 2.43 Å, 7 Pd at 2.76 to 2.92 Å and 3 Ca (2 at 2.95 and 1 at 3.18 Å)", "Pd2": "1 As at 2.47 Å, 6 Pd at 2.74 to 2.92 Å and 4 Ca at 2.95 to 3.44 Å", "As": "6 Pd (2 at 2.43 and 4 at 2.47 Å)"}, "shortest_distances_of_other_pairs_Å": {"Ca–Ca": 3.79}, "lowest_mixture_of_other_formulas": [{"formula": "CaPd2", "space_group": "Fd-3m", "share_of_atoms": 0.476, "formation_energy_eV_per_atom": -0.716, "structure_is_from": "the Materials Project"}, {"formula": "Ca3Pd20As6", "space_group": "Fm-3m", "share_of_atoms": 0.46, "formation_energy_eV_per_atom": -0.57, "structure_is_from": "Alexandria"}, {"formula": "CaPd2As", "space_group": "Pnma", "share_of_atoms": 0.064, "formation_energy_eV_per_atom": -0.866, "structure_is_from": "Alexandria"}], "energy_above_that_mixture_meV_per_atom": 2}, "notes_on_the_results": {"notes": ["The crystal lies 60 meV per atom above another structure of this formula, one built by analogy with a form of Ca₂Pd₆Si, in space group R-3m. That structure has a formation energy of −0.716 eV per atom and 18.0 Å³ per atom, and is listed with 9 atoms in its primitive cell. On its own mesh of k-points, that structure's gap is zero in r²SCAN.", "The relaxed crystal is itself among the listed phases, one from Alexandria.", "No lower state came from starting with parallel spins."]}, "run_times": {"relaxation_and_ground_state": ["The learned potential PET-MAD, first guess at the structure, which DFT may not use (9 atoms): 14 s on 4 vCPUs (AMD EPYC).", "r²SCAN single point, 4 runs (9 atoms): from 11 s (200 k-points, light settings) to 21 s (200 k-points, spin-polarised, light settings) on 4 vCPUs (AMD EPYC), summing to 65 s.", "r²SCAN single point (9 atoms, 560 k-points): 11 s on 16 vCPUs (AMD EPYC).", "r²SCAN relaxation (9 atoms, 288 k-points, 6 steps): 15 s on 16 vCPUs (AMD EPYC).", "r²SCAN single point with band energies (9 atoms, 288 k-points, bands at 375 k-points): 23 s on 16 vCPUs (AMD EPYC).", "Together these used 18 vCPU-minutes."]}}